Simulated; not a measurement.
{"formula": "ScSb3Te6", "space_group": "R-3m", "property": "point defect", "of": {"defect": "F on Te's site", "site": ["Te", "9e", 0.5, 0, 0]}, "method": {"name": "HSE06 supercell at one k-point, with the atoms relaxed from where r²SCAN+rVV10 left them after a search in PBEsol, and corrected for its size, with r²SCAN+rVV10's changes of energy in a larger supercell of 120 atoms", "program": "VASP 6.6.1, with our DFT code for the band gap and the permittivities, and pydefect 0.10.1 for the correction", "known_error": "Twenty donors' levels were 0.13 eV from measured ones on average, but the eight deeper than 0.1 eV were 0.3 off and the worst 1.2; those tests had no larger supercell and no relaxation in the hybrid."}, "notes": ["Only the nearest neighbours are listed, so longer bonds may be left out. An element's sites are numbered in the order in which the structure lists them.", "The remaining notes are on the crystal's structure and ground state.", "Without spin–orbit coupling, a narrow gap in r²SCAN+rVV10 of a compound of Sb, Te, Hg or Tl can be too wide as well as too narrow."], "structure": {"cell": {"a": 8.486, "c": 31.159}, "sites": [["Sc", "6c", 0, 0, 0.3897], ["Sb", "18h", 0.166, 0.834, 0.9348], ["Te", "3a", 0, 0, 0], ["Te", "6c", 0, 0, 0.2133], ["Te", "9e", 0.5, 0, 0], ["Te", "18h", 0.1575, 0.8425, 0.5524]], "relaxed_in": "r²SCAN+rVV10", "starting_structure": "an ordered model of a disordered alloy, made by putting other elements into a structure from the Materials Project or the Crystallography Open Database and relaxing it with the learned potential PET-OMat"}, "values": {"host_band_gap_eV": 1.02, "stable_charges": [1, -1], "transition_levels": [{"charges": "+1/-1", "above_valence_band_eV": 0.7, "below_conduction_band_eV": 0.32}]}, "ground_state": {"method": "r²SCAN+rVV10", "program": "our DFT code", "energy_above_hull_meV_per_atom": 8, "magnetic_order": "none"}, "notes_on_the_results": {"notes": ["Charges from +1 to −1 were calculated, in a supercell of 60 atoms whose images lie 11.5 Å apart. There, at one mean-value k-point, away from Γ, VASP relaxed 29 defect structures with PBEsol, and then, with r²SCAN+rVV10, the best at each charge that the defect held. A relaxation stops, often at its first step in the second functional, once it is predicted to gain under 4 meV more in the first or 8 meV in the second, and that gain is counted. One that runs out of steps may have up to 50 meV left. The size correction (after Kumagai and Oba) uses a static permittivity of 17 to 76 by axis. Each of three sites of Te had its own search through the charges. The numbers here are for the site Te3, on which the defect costs least in r²SCAN+rVV10, to within 0.05 eV, at a charge of −1. Of the four sites that Te has, only three were calculated.", "VASP then relaxed the perfect cell and two of the defect's structures in HSE06, on the same lattice but without dispersion forces. The perfect cell's atoms moved by up to 0.07 Å, which gained 0.12 eV, and the defect's structures were given the same moves beforehand. The valence-band top is the perfect cell's highest level, moved by r²SCAN's step from its k-point to the true top. The gap of 1.02 eV is HSE06's by our DFT code on r²SCAN's structure, plus the 0.04 eV by which relaxing widened it at the cell's k-point. These values leave out spin–orbit coupling, which narrows the ground state's gap by 0.08 eV.", "With r²SCAN+rVV10, VASP also relaxed the states that are stable or nearly so in a larger supercell, of 120 atoms whose images lie 16.6 Å apart, and corrected them likewise. That changed their energies by +0.03 eV at +1 and +0.09 eV at −1. HSE06 wasn't run in that cell, and its energies at those charges are given the same changes.", "As the Fermi level rises through the gap, the defect's charge goes from +1 to −1. (+1/−1) lies 0.70 eV above the valence-band top and 0.32 eV below the conduction-band bottom. It takes more than one electron at once (negative U), and there the charge 0 lies 0.32 eV higher by a hydrogen-like estimate.", "Counting from the valence-band top, the study from r²SCAN+rVV10's energies, in HSE06's gap of 0.98 eV on r²SCAN's structure, has (+1/−1) at 0.63 eV.", "At a charge of +1, it has 1 Sc at 1.89 Å and 2 Sb at 3.25 Å, where Te had 2 Sc at 3.00 Å and 4 Sb at 3.17 Å (of which 1 Sc is now 4.36 Å away and 2 Sb are now 3.38 Å away), and lies 1.0 Å off the site. At a charge of −1, it has 1 Sc at 1.91 Å and 3 Sb at 2.97 to 3.26 Å, where Te had 2 Sc at 3.00 Å and 4 Sb at 3.17 Å (of which 1 Sc is now 4.42 Å away and 1 Sb is now 3.57 Å away), and lies 1.2 Å off the site, and one Sb atom has moved 1.0 Å towards the defect's site.", "The defect's own relaxation in HSE06 gained 0.01 eV at +1 and 0.08 eV at −1.", "The levels on the other sites are only for information, and are from r²SCAN+rVV10's energies in the first supercell, counted from HSE06's valence-band top. On Te2 it costs 0.51 eV more in mid-gap, and has (+1/0) shallow, under 0.01 eV from the conduction-band bottom by a hydrogen-like model. On Te1 it costs 0.50 eV more in mid-gap, and has (+1/−1) at 0.66 eV."]}, "run_times": {"this_property": ["Our DFT code, r²SCAN single point (20 atoms, 16 k-points): 10 s on 4 vCPUs (AMD EPYC).", "Our DFT code, r²SCAN single point (20 atoms, 108 k-points): 12 s on 16 vCPUs (AMD EPYC).", "Our DFT code, r²SCAN single point with band energies, 2 runs (20 atoms, 49 k-points): 12 s (bands at 19 k-points) and 15 s (bands at 39 k-points) on 16 vCPUs (AMD EPYC).", "Our DFT code, r²SCAN single point with band energies (20 atoms, 36 k-points, bands at 4 k-points): 14 s on 4 vCPUs (AMD EPYC).", "Our DFT code, HSE06 single point with band energies (20 atoms, 25 k-points, bands at 4 k-points): 2.4 min on 32 vCPUs (AMD EPYC).", "Our DFT code, r²SCAN DFPT Γ-point phonons, permittivity and Born charges with their ground state (20 atoms, 49 k-points, 196-point k-mesh for the density and further k-points of its own for the field's response): 9.3 min on 16 vCPUs (AMD EPYC).", "pydefect, finite-size charge corrections, 30 runs: 2 to 3 s each on 4 vCPUs, summing to 70 s.", "Its runs, timed or not, include those on the perfect crystal, and the semilocal search for the defect's structures."]}}